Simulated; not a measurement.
{"title": "Sb (second layer) + Si (top layer) → Sb (top layer) + Si (second layer), on Si(001)-2×1, strained by −3.0% in its plane", "sort": "direct exchange between the top two layers", "process": "epitaxy on Si from the vapour, or its doping, pretreatment or contamination", "equation": "Sb (second layer) + Si (top layer) → Sb (top layer) + Si (second layer)", "surface": "Si(001)-2×1, strained by −3.0% in its plane: rows of dimers, eight to a cell. It is clean.", "series": [{"series": "direct exchange between the top two layers, as the dopant changes (crystal: Si; face: (001)-2×1; cover: none; strain: strained by −3.0% in its plane)", "what_changes": "the dopant", "here": "Sb"}, {"series": "direct exchange between the top two layers, as the strain changes (dopant: Sb; crystal: Si; face: (001)-2×1; cover: none)", "what_changes": "the strain", "here": "strained by −3.0% in its plane"}], "method": {"slab": "The slab has 7 atomic layers, and was built, before its strain, at the bulk's r²SCAN+rVV10 lattice constants. Its lowest two layers are held, as is the underside's ending of H. The top's reconstruction and cover were chosen, and weren't tested against others. For this record DFT relaxed all but the 64 held atoms of the slab's 144 (Si₁₁₁SbH₃₂), in a periodic cell of 14.91 by 14.91 Å at 90° (2.22 nm²) that is 22.5 Å high.", "dft": "Plane-wave PAW DFT in our DFT code, with a cutoff of 510 eV (around which the plane waves fade out), the single k-point (0.25, 0.25), Gaussian smearing of 0.02 eV and a dipole correction. Structures were converged on r²SCAN+rVV10's own forces, to 0.03 eV/Å unless a doubt says otherwise, by our optimiser, in which a learned potential only chooses the next point. Each energy is then a single point with a search for lower electronic states, magnetic ones included. The values in HSE06-D3(BJ), rev-vdW-DF2 and RPBE are such single points on r²SCAN+rVV10's structures, and not those methods' own minima or saddles. RPBE has no dispersion term, so can put a state that dispersion binds, as it does a large adsorbed molecule, far too high.", "search": "Paths were searched with the potential PET-MAD (PET-MAD-S 1.6, learned from r²SCAN without spin), with D3(BJ) added. It relaxed 32 chains of images to 2 given ends, and found 32 paths, repeats included. 3 of the lowest paths were then tried in DFT. The record gives one that runs downhill from the gas if there is one, and otherwise the lowest, preferring those without side reactions. Each saddle has a negative curvature in DFT, and was followed down on both sides. A lower path, or another reaction altogether, may exist.", "zero_point_terms": "They are harmonic, from the vibrations of 7 atoms at and around the reacting bonds, with all the others held. Each is for r²SCAN+rVV10's own states, and needn't suit a method whose value is between others.", "warnings": "The optimiser's points go through the program's interface for dynamics, which can warn of a trajectory's energy whenever the search jumps to an unrelated structure. A real change of electronic state at a given structure shows against its single point, and is then listed as a doubt."}, "known_errors": ["This sort of step hasn't been checked against measurements. Where 17 of our saddles' energies from the gas were set against experiments, mostly for small molecules on silicon and metals, r²SCAN+rVV10 was off by 0.38 eV on average (70% of their mean size), and too low in 16. On the same structures the error was 0.30 eV (55%) in rev-vdW-DF2, 0.28 eV (51%) in RPBE.", "In 94 random steps of this kind, a second search with two to four times the tries found a path more than 0.1 eV lower, or one with no barrier, in 6, where barriers averaged 1.0 eV. Six slower ones hadn't ended, and neither search can find a mechanism that wasn't among its routes.", "On our structures, mostly of non-metals, VASP's single points repeated 133 of r²SCAN+rVV10's barriers to 0.008 eV on average (1% of their mean size), and 159 reaction energies to 0.012 eV (1%). A finer k-mesh moved such values by under 0.01 eV on average (under 1%), and by 0.17 eV at most.", "Energies are electronic ones, extrapolated to no smearing, with no zero-point, thermal or entropy terms and no spin–orbit coupling. They hold for this slab and coverage, and the slab's size wasn't varied for this case."], "reacting_bonds": {"site_and_mechanism": "the two bonded atoms swap places directly, with no adatom or vacancy to help"}, "outcome": "4 saddles were found on the path.", "values": [{"quantity": "barrier", "definition": "The energy of saddle 2 less that of the surface before the step. It's the path's largest rise from a minimum to a later saddle. In rev-vdW-DF2 and RPBE, another of the path's saddles or minima gives a larger value, which is the one given.", "eV": {"r²SCAN+rVV10": 0.53, "HSE06-D3(BJ)": 0.75, "rev-vdW-DF2": 0.4, "RPBE": 0.43}, "agreement": "The slab's 3 methods with dispersion span 0.35 eV, or 66% of r²SCAN+rVV10's value.", "zero_point_term_to_add_eV": {"r²SCAN+rVV10": -0.03}}, {"quantity": "reverse barrier", "definition": "The energy of saddle 2 less that of the path's end. It's the largest such rise on the way back from the path's end.", "eV": {"r²SCAN+rVV10": 1.88, "HSE06-D3(BJ)": 1.99, "rev-vdW-DF2": 1.6, "RPBE": 1.65}, "agreement": "The slab's 3 methods with dispersion span 0.39 eV, or 21% of r²SCAN+rVV10's value.", "zero_point_term_to_add_eV": {"r²SCAN+rVV10": -0.05}}, {"quantity": "reaction energy", "definition": "The energy of the path's end less that of the surface before the step. It's negative where the step releases energy. The product is the minimum in which this path ends, and may not be the lowest.", "eV": {"r²SCAN+rVV10": -1.35, "HSE06-D3(BJ)": -1.23, "rev-vdW-DF2": -1.25, "RPBE": -1.26}, "agreement": "The slab's 3 methods with dispersion agree on the sign, and span 0.12 eV, or 9% of r²SCAN+rVV10's value. RPBE, without dispersion, has the same sign as r²SCAN+rVV10.", "zero_point_term_to_add_eV": {"r²SCAN+rVV10": 0.02}}], "rate_constants": {"about": "log₁₀ of rates in s⁻¹ over one saddle at one site, by harmonic transition-state theory. Each takes its method's energies, and r²SCAN+rVV10's quantum vibrations of the atoms that the zero-point terms cover, with those under 50 cm⁻¹ raised to that. The spread is that of the methods with dispersion. It isn't the whole error, since tunnelling, other paths, anharmonic motion and the other atoms' entropy are left out. None is given where a barrier is too low for the theory, or from a molecule that the method binds by under 3kT. They haven't been checked against measurements, and aren't rates of growth or etching.", "tables": [{"of": "From the surface before the step over saddle 2. In rev-vdW-DF2 and RPBE another saddle or minimum gives a larger rise, so there the step is probably slower.", "rates": [{"celsius": 400, "log10_per_second": {"r²SCAN+rVV10": 9.3, "HSE06-D3(BJ)": 7.6, "rev-vdW-DF2": 10.6, "RPBE": 10.3}, "spread_in_decades": 3.0}, {"celsius": 600, "log10_per_second": {"r²SCAN+rVV10": 10.2, "HSE06-D3(BJ)": 8.9, "rev-vdW-DF2": 11.2, "RPBE": 11.0}, "spread_in_decades": 2.3}, {"celsius": 800, "log10_per_second": {"r²SCAN+rVV10": 10.7, "HSE06-D3(BJ)": 9.7, "rev-vdW-DF2": 11.6, "RPBE": 11.4}, "spread_in_decades": 1.9}, {"celsius": 1000, "log10_per_second": {"r²SCAN+rVV10": 11.1, "HSE06-D3(BJ)": 10.2, "rev-vdW-DF2": 11.8, "RPBE": 11.7}, "spread_in_decades": 1.6}]}, {"of": "Backwards from the path's end over saddle 2.", "rates": [{"celsius": 400, "log10_per_second": {"r²SCAN+rVV10": -0.5, "HSE06-D3(BJ)": -1.3, "rev-vdW-DF2": 1.6, "RPBE": 1.3}, "spread_in_decades": 2.9}, {"celsius": 600, "log10_per_second": {"r²SCAN+rVV10": 2.8, "HSE06-D3(BJ)": 2.1, "rev-vdW-DF2": 4.3, "RPBE": 4.1}, "spread_in_decades": 2.2}, {"celsius": 800, "log10_per_second": {"r²SCAN+rVV10": 4.8, "HSE06-D3(BJ)": 4.3, "rev-vdW-DF2": 6.1, "RPBE": 5.9}, "spread_in_decades": 1.8}, {"celsius": 1000, "log10_per_second": {"r²SCAN+rVV10": 6.2, "HSE06-D3(BJ)": 5.7, "rev-vdW-DF2": 7.2, "RPBE": 7.1}, "spread_in_decades": 1.5}]}]}, "notes": ["Where two minima follow each other on the path, the saddle between them wasn't located. They can differ in conformation or in bonding.", "HSE06-D3(BJ)'s values are less sure, since the program warned of the surface before the step, saddle 1, saddle 2, intermediate 3, saddle 3, intermediate 4, saddle 4 and the path's end (dispersion reference change)."], "states": {"about": "All of these are r²SCAN+rVV10's, unless a key names another method. An atom's number is its place in the cell, and a bonded neighbour is any atom within about 1.3 times the sum of the covalent radii, which at a saddle can be a mere contact. Energies count from the surface before the step, with any arriving gas far away. An imaginary wavenumber is from DFT's curvature along a direction that the optimiser's model gave, so its size is a lower limit. Bader's charges are left out where their basins were doubtful, and on a slab with covalent bonds between like atoms, where their signs can mislead. Löwdin's are on another scale, and are too positive by the electrons that their orbitals miss, as their mean shows. Atoms' moments are Hirshfeld's. A slab's gap and edges are those of the whole thin slab at its k-points, surface states and underside included, so they aren't the material's own. Those points omit Γ, so they can overstate even the slab's gap, and serve only to compare states. The dipole is the whole cell's, and is positive where its positive end is on top.", "in_order": [{"state": "the surface before the step", "is": "a minimum", "energy_eV": 0.0, "bonded_neighbours_Å": {"Sb23": "Si11 2.54, Si38 2.57, Si39 2.58, Si7 2.61", "Si11": "Si27 2.29, Si12 2.31, Sb23 2.54"}, "loewdin_charges_e": {"Sb23": 0.32, "Si11": 0.23, "mean of all atoms": 0.04}, "moments_muB": {"cell": 1.0, "Si8": 0.56}, "gap_eV": {"r²SCAN+rVV10": 0.52, "HSE06-D3(BJ)": 0.83}, "band_edges_from_the_vacuum_eV": {"r²SCAN+rVV10": {"highest_filled": -5.11, "lowest_empty": -4.59}, "HSE06-D3(BJ)": {"highest_filled": -5.21, "lowest_empty": -4.37}}, "dipole_e_Å": -0.34}, {"state": "the path's start", "is": "a minimum", "energy_eV": 0.0}, {"state": "saddle 1", "is": "a saddle", "energy_eV": 0.48, "imaginary_wavenumber_per_cm": 142, "bonded_neighbours_Å": {"Sb23": "Si11 2.51, Si7 2.59, Si38 2.63, Si39 3.09", "Si11": "Si27 2.34, Si12 2.37, Si39 2.55, Sb23 2.51"}, "loewdin_charges_e": {"Sb23": 0.29, "Si11": 0.16, "mean of all atoms": 0.04}, "moments_muB": {"cell": 1.0, "Si8": 0.18, "Sb23": 0.18}, "gap_eV": {"r²SCAN+rVV10": 0.28, "HSE06-D3(BJ)": 0.55}, "dipole_e_Å": -0.33, "other_bonds_since_the_reactants": "Si11–Si39 formed"}, {"state": "intermediate 1", "is": "a minimum", "energy_eV": 0.34, "other_bonds_since_the_reactants": "Si11–Si39 formed, and Sb23–Si39 parted"}, {"state": "intermediate 2", "is": "a minimum", "energy_eV": 0.05, "other_bonds_since_the_reactants": "Si11–Si39 formed, and Sb23–Si39 parted"}, {"state": "saddle 2", "is": "a saddle", "energy_eV": 0.53, "imaginary_wavenumber_per_cm": 97, "bonded_neighbours_Å": {"Sb23": "Si7 2.52, Si11 2.55, Si38 3.07", "Si11": "Si27 2.40, Si39 2.40, Si12 2.55, Si38 2.65, Sb23 2.55"}, "loewdin_charges_e": {"Sb23": 0.16, "Si11": 0.07, "mean of all atoms": 0.04}, "moments_muB": {"cell": 1.0, "Sb23": 0.34, "Si7": 0.19}, "gap_eV": {"r²SCAN+rVV10": 0.44, "HSE06-D3(BJ)": 0.67}, "dipole_e_Å": -0.18, "other_bonds_since_the_reactants": "Si11–Si38, Si11–Si39 and Si12–Si39 formed, and Sb23–Si39 parted"}, {"state": "intermediate 3", "is": "a minimum", "energy_eV": -0.02, "bonded_neighbours_Å": {"Sb23": "Si11 2.58, Si7 2.61, Si12 2.68", "Si11": "Si38 2.41, Si39 2.41, Si27 2.44, Si12 2.78, Sb23 2.58"}, "loewdin_charges_e": {"Sb23": 0.18, "Si11": 0.07, "mean of all atoms": 0.04}, "moments_muB": {"cell": 1.0, "Si7": 0.2, "Si8": 0.15}, "gap_eV": {"r²SCAN+rVV10": 0.42, "HSE06-D3(BJ)": 0.63}, "dipole_e_Å": -0.14, "other_bonds_since_the_reactants": "Si7–Si24, Si11–Si38, Si11–Si39, Si12–Sb23 and Si12–Si39 formed, and Sb23–Si38 and Sb23–Si39 parted"}, {"state": "saddle 3", "is": "a saddle", "energy_eV": 0.01, "imaginary_wavenumber_per_cm": 146, "bonded_neighbours_Å": {"Sb23": "Si11 2.57, Si7 2.64, Si12 2.66", "Si11": "Si38 2.40, Si39 2.40, Si27 2.45, Sb23 2.57"}, "loewdin_charges_e": {"Sb23": 0.19, "Si11": 0.06, "mean of all atoms": 0.04}, "moments_muB": {"cell": 1.0, "Si12": 0.3, "Si8": 0.12, "Si7": 0.11}, "gap_eV": {"r²SCAN+rVV10": 0.44, "HSE06-D3(BJ)": 0.67}, "dipole_e_Å": -0.13, "other_bonds_since_the_reactants": "Si7–Si24, Si11–Si38, Si11–Si39 and Si12–Sb23 formed, and Si11–Si12, Sb23–Si38 and Sb23–Si39 parted"}, {"state": "intermediate 4", "is": "a minimum", "energy_eV": -0.18, "bonded_neighbours_Å": {"Sb23": "Si11 2.57, Si7 2.63, Si12 2.72", "Si11": "Si38 2.37, Si39 2.39, Si27 2.46, Sb23 2.57"}, "loewdin_charges_e": {"Sb23": 0.18, "Si11": 0.04, "mean of all atoms": 0.04}, "moments_muB": {"cell": 1.0, "Si12": 0.57}, "gap_eV": {"r²SCAN+rVV10": 0.74, "HSE06-D3(BJ)": 1.07}, "dipole_e_Å": -0.14, "other_bonds_since_the_reactants": "Si11–Si38, Si11–Si39 and Si12–Sb23 formed, and Si11–Si12, Sb23–Si38 and Sb23–Si39 parted"}, {"state": "saddle 4", "is": "a saddle", "energy_eV": 0.25, "imaginary_wavenumber_per_cm": 103, "bonded_neighbours_Å": {"Sb23": "Si11 2.61, Si7 2.63, Si12 2.78", "Si11": "Si39 2.31, Si38 2.34, Si7 2.51, Sb23 2.61"}, "loewdin_charges_e": {"Sb23": 0.2, "Si11": -0.03, "mean of all atoms": 0.04}, "moments_muB": {"cell": 1.0, "Si8": 0.52}, "gap_eV": {"r²SCAN+rVV10": 0.55, "HSE06-D3(BJ)": 0.84}, "dipole_e_Å": -0.23, "other_bonds_since_the_reactants": "Si7–Si11, Si11–Si38, Si11–Si39 and Si12–Sb23 formed, and Si11–Si12, Si11–Si27, Sb23–Si38 and Sb23–Si39 parted"}, {"state": "intermediate 5", "is": "a minimum", "energy_eV": 0.17, "other_bonds_since_the_reactants": "Si7–Si11, Si11–Si38, Si11–Si39 and Si12–Sb23 formed, and Si11–Si12, Si11–Si27, Sb23–Si38 and Sb23–Si39 parted"}, {"state": "the path's end", "is": "a minimum", "energy_eV": -1.35, "bonded_neighbours_Å": {"Sb23": "Si11 2.59, Si27 2.59, Si12 2.63", "Si11": "Si39 2.32, Si38 2.34, Si7 2.36, Sb23 2.59"}, "loewdin_charges_e": {"Sb23": 0.14, "Si11": 0.05, "mean of all atoms": 0.04}, "moments_muB": {"cell": 1.0, "Si12": 0.57}, "gap_eV": {"r²SCAN+rVV10": 0.84, "HSE06-D3(BJ)": 1.18}, "dipole_e_Å": -0.24, "other_bonds_since_the_reactants": "Si7–Si11, Si11–Si38, Si11–Si39, Si12–Sb23 and Sb23–Si27 formed, and Si7–Sb23, Si11–Si12, Si11–Si27, Sb23–Si38 and Sb23–Si39 parted"}]}, "structures": {"about": "Positions in Å of the reacting groups and the atoms that hold them, with the vacuum along +z. The slab is periodic in its plane, so two bonded atoms may be printed a cell apart. The minima and saddles are r²SCAN+rVV10's.", "the path's start": "Si7 8.13 3.53 15.75; Si11 8.60 7.63 14.80; Si12 10.79 7.46 15.51; Sb23 7.50 5.45 14.11; Si27 7.56 9.50 14.00; Si38 5.44 5.61 12.58; Si39 9.43 5.57 12.39", "saddle 1": "Si7 8.22 3.25 15.80; Si11 8.64 7.26 14.53; Si12 10.73 7.49 15.60; Sb23 7.08 5.29 14.69; Si27 7.62 9.25 13.86; Si38 5.51 5.55 12.60; Si39 9.29 5.75 12.58", "saddle 2": "Si7 8.41 3.65 14.98; Si11 7.74 6.75 14.09; Si12 10.11 7.26 14.90; Sb23 6.55 5.18 15.70; Si27 7.47 9.11 13.80; Si38 5.70 5.67 12.79; Si39 9.33 5.72 12.61", "saddle 3": "Si7 8.94 3.85 15.06; Si11 7.51 6.65 13.87; Si12 10.27 7.10 14.98; Sb23 8.19 6.06 16.28; Si27 7.46 9.10 13.76; Si38 5.62 5.75 12.71; Si39 9.30 5.67 12.59", "saddle 4": "Si7 8.40 4.10 15.06; Si11 7.61 6.11 13.77; Si12 10.91 7.19 15.67; Sb23 8.30 6.43 16.27; Si27 7.53 9.37 13.75; Si38 5.60 5.64 12.67; Si39 9.43 5.68 12.42", "the path's end": "Si7 7.93 3.73 15.48; Si11 7.55 5.50 13.97; Si12 10.46 7.45 15.19; Sb23 7.86 7.46 15.64; Si27 7.55 9.41 13.97; Si38 5.60 5.59 12.68; Si39 9.28 5.61 12.43"}, "run_times": ["r²SCAN+rVV10 relaxation in our DFT code, with the learned potential PET-MAD choosing the steps, 5 runs (144 atoms): 222 to 504 s each on 16 vCPUs (AMD EPYC).", "r²SCAN+rVV10 single point in our DFT code, with a search for lower electronic states, 16 runs (144 atoms): 121 to 402 s each on 16 vCPUs (AMD EPYC).", "search for the step's paths with the learned potential PET-MAD and D3(BJ) (144 atoms): 7,667 s on 16 vCPUs (AMD EPYC).", "r²SCAN+rVV10 search for saddles and their ends in our DFT code, with the learned potential PET-MAD choosing the steps (144 atoms): 7,585 s on 16 vCPUs (AMD EPYC).", "rev-vdW-DF2 single point in our DFT code, with a search for lower electronic states (144 atoms): 207 s on 16 vCPUs (Intel Xeon).", "RPBE single point in our DFT code, with a search for lower electronic states (144 atoms): 86 s on 16 vCPUs (AMD EPYC).", "HSE06-D3(BJ) single point in our DFT code, with a search for lower electronic states (144 atoms): 21 s on one H200.", "rev-vdW-DF2 single points on 7 structures in our DFT code, with a search for lower electronic states (144 atoms): 1,183 s on 16 vCPUs (Intel Xeon).", "RPBE single points on 7 structures in our DFT code, with a search for lower electronic states (144 atoms): 738 s on 16 vCPUs (AMD EPYC).", "HSE06-D3(BJ) single points on 7 structures in our DFT code, with a search for lower electronic states (144 atoms): 147 s on one H200.", "r²SCAN+rVV10 force constants by finite differences in our DFT code, 8 runs (144 atoms): 1,021 to 1,343 s each on 16 vCPUs (AMD EPYC, Intel Xeon)."]}